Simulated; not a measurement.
{"formula": "AgO", "space_group": "P2_1/c", "property": "quasiparticle band gap", "method": {"name": "G₀W₀ from HSE06, without phonons or spin–orbit coupling, but for the values that name the coupling", "program": "dft", "known_error": "In our tests on six crystals whose gaps in r²SCAN are too narrow to start from, G₀W₀ from HSE06 without spin–orbit coupling was 0.1 to 0.5 eV wider than the measured gap."}, "notes": ["For the gap with spin–orbit coupling, each band edge is moved as the coupling moves it in r²SCAN.", "The DFT code gives the quasiparticle levels, and our own scripts extrapolate them in plane waves and k-points and interpolate them onto a denser mesh of k-points.", "Coordinates of k are in the reciprocal axes of the conventional cell."], "caution": "Some of these results are doubtful; see the notes after them.", "values": {"band_gap_eV": 0.98, "gap_type": "indirect", "valence_top_at": "zone-boundary point k = (0.5, 0.5, −0.5)", "conduction_bottom_at": "near k = (0.27, 0.12, −0.37)", "least_direct_gap_eV": 1.24, "least_direct_gap_at": "near k = (0.27, 0.02, −0.23)", "numerical_error_eV": 0.06, "quasiparticle_weight_at_valence_top": 0.71, "quasiparticle_weight_at_conduction_bottom": 0.73, "gap_between_the_same_states_in_HSE06_eV": 0.85, "gap_between_the_same_states_with_bare_exchange_eV": 6.8, "band_gap_with_spin_orbit_eV": 0.97, "least_direct_gap_with_spin_orbit_eV": 1.24}, "measured": ["The measured band gap is 1.1 eV, the upper end of 1.0–1.1 eV, at an unstated temperature, taken here to be of the form with space group P2_1/c (quoted by Włodarska et al., Physica Status Solidi (RRL) - Rapid Research Letters, 2015).", "A measured gap includes the effects of vibrations and of spin–orbit coupling, which usually narrow it, and an optical one is lower again by the exciton's binding. Where the gap is indirect, a value that isn't said to be direct or indirect may be the lowest direct gap.", "Measured: band gap 1.0 eV (lower end of a quoted experimental range).", "Measured: band gap 1.1 eV (upper end of a quoted experimental range)."], "structure": {"cell": {"a": 5.797, "b": 3.53, "c": 5.535, "beta": 107.13}, "sites": [["Ag", "2a", 0, 0, 0], ["Ag", "2d", 0.5, 0, 0.5], ["O", "4e", 0.2068, 0.1684, 0.7803]], "relaxed_in": "r²SCAN", "starting_structure": "a measured one from the Crystallography Open Database"}, "ground_state": {"method": "r²SCAN", "program": "dft", "energy_above_hull_meV_per_atom": 0, "band_gap_eV": 0.16, "magnetic_order": "none"}, "notes_on_the_results": {"notes": ["In r²SCAN the valence-band top is at Γ, where G₀W₀'s band is too near its own top to tell which is higher.", "On 160 k-points, with the screening and the empty bands cut off at 100 eV, G₀W₀'s gap is an unconverged 0.96 eV. Extrapolating the mesh, from 72 and 160 points, changes that by +0.01 eV. Extrapolating the basis, by runs with harder PAW files and cutoffs of up to 260 eV on a coarser mesh, and by a remainder that is fitted to higher cutoffs in small cells, changes it by +0.01 eV. The numerical error is about ±0.06 eV, mostly from the basis.", "Spin–orbit coupling changes r²SCAN's gap by under 0.02 eV.", "It then compares better with a calculated least direct gap than with an indirect one."]}, "run_times": {"this_property": ["G₀W₀@HSE06 quasiparticle energies with their ground state, 4 runs (8 atoms): from 17 s (12 k-points, 314 bands, 105 eV screening cutoff) to 38 s (12 k-points, 1,080 bands, 260 eV screening cutoff) on 16 vCPUs (AMD EPYC), summing to 1.8 min.", "G₀W₀@HSE06 quasiparticle energies with their ground state (8 atoms, 160 k-points, 296 bands, 100 eV screening cutoff): 28 s on 60 vCPUs (AMD EPYC).", "G₀W₀@HSE06 quasiparticle energies with their ground state (8 atoms, 12 k-points, 296 bands, 100 eV screening cutoff): 22 s on 4 vCPUs (AMD EPYC).", "r²SCAN single point with band energies, 2 runs (8 atoms, 224 k-points): 8 s (bands at 1 k-point) and 11 s (bands at 62 k-points) on 4 vCPUs (AMD EPYC).", "r²SCAN+SOC single point with band energies (8 atoms, 128 k-points, with a search for the band edges over many further k-points): 10 s on 16 vCPUs (AMD EPYC).", "Together these used 62 vCPU-minutes."]}}